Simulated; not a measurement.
{"material": "amorphous As₃₈Se₃₆Te₂₆", "family": "infrared chalcogenide glasses", "design": {"base": "Te", "second": "Se", "second_percent": 36, "third": "As", "third_percent": 38, "fourth": null, "fourth_percent": 0}, "nominal_atomic_percent": {"As": 38.0, "Se": 36.0, "Te": 26.0}, "method": "One cell of this glass, which learned potentials quenched from the melt and DFT then relaxed. One cell's values scatter about the glass's. The melts were cooled under a load, which was chosen to bring six trial glasses near their measured densities. So fast a quench leaves more disorder than a real glass has, and the composition may really crystallise or unmix. VASP then calculated the cells in r²SCAN+rVV10 at one k-point, without spin. A cell counts as relaxed if no force is over 0.15 eV/Å. A learned potential proposes how the ions follow a strain or a field, and directions in which it slides are pinned. That can leave one cell's modulus a fifth too high. The moduli are Voigt's averages, an upper bound. Neighbours are counted within 0.4 Å of the sum of their covalent radii but not across four-membered rings, and their means are over the atoms. The mean bond length averages each kind of bond's median. The formation energy is from the elements' crystals and molecules, whose runs had their own cutoff and k-meshes, with no correction. The electrons' responses are plain r²SCAN's. The spectrum is of independent electrons on a finer mesh, with the empty bands raised by HSE06's shift. Tauc's line is fitted where α is 100,000 to 400,000 per cm. The index is at 1550 nm, from that spectrum alone. The index leaves out the defects' absorption, below the Tauc gap or under 0.25 eV in r²SCAN. A nearly gapless cell's index can be a fifth from the others'.", "check_against_measurements": {"summary": "Against measurements on chalcogenide films and glasses, this method's mean error, and its root-mean-square error in a change, were: density 3% low and 4% (32 cases, and 1 with no value); Young's modulus 14% low and 20% (32 cases); index 7% high and 11% (18 cases); dielectric constant κ 4% high and 24% (8 cases, and 2 with no value); Tauc gap 22% low and 29% (27 cases). Over amorphous materials of all sorts, they were 1% high and 2% for 50 bond lengths, and 1% high and 13% for 53 coordination numbers. Between like materials the Tauc gap did no better than predicting no change. There were too few cases to judge dielectric constant κ. No formation energy or thermal conductivity was compared.", "properties": {"density": {"bar": "met", "least_change_taken_as_resolved": "10%"}, "Young's modulus": {"bar": "missed, with an error in a change of 20%, against a bar of 13% and 44% for predicting no change", "least_change_taken_as_resolved": "22%"}, "refractive index": {"bar": "missed, with an error in a change of 11%, against a bar of 3.5% and 22% for predicting no change", "least_change_taken_as_resolved": "13%"}, "mean bond length": {"bar": "missed, with an error in a change of 2.7% among films, against a bar of 2% and 22% for predicting no change", "least_change_taken_as_resolved": "4%"}, "mean coordination number": {"bar": "missed, with an error in a change of 13% (15% among films), against a bar of 10% and 69% for predicting no change", "least_change_taken_as_resolved": "17%"}}, "failed": {"Tauc gap, between like materials": "an error in a change of 29%, against a bar of 9% and 24% for predicting no change"}}, "atoms_in_the_cell": {"As": 38, "Se": 36, "Te": 26}, "density_g_per_cm3": 4.869, "mean_coordination": 2.4, "mean_bond_length_angstrom": 2.521, "formation_energy_ev_per_atom": 0.027, "failures": ["It gave no elastic constants. They came out unstable, which this method's noise can cause."], "structure_from_the_learned_potential": {"cubic_cell_side_angstrom": 14.441, "positions_angstrom": {"As": [[2.473, 9.622, 4.097], [9.702, 11.227, 11.731], [9.548, 13.587, 1.571], [2.839, 13.944, 13.667], [12.841, 1.431, 7.169], [12.57, 6.829, 0.749], [0.306, 3.079, 9.349], [12.591, 5.558, 4.633], [9.856, 0.42, 11.76], [2.553, 0.034, 7.165], [11.289, 9.318, 4.147], [3.841, 8.356, 10.126], [5.255, 3.921, 2.121], [4.313, 12.695, 2.501], [12.427, 0.25, 3.554], [6.209, 1.364, 5.426], [3.004, 3.898, 7.002], [11.929, 0.848, 10.48], [1.96, 8.013, 7.344], [3.426, 0.935, 9.284], [10.679, 10.733, 13.957], [0.746, 14.365, 10.834], [4.946, 6.993, 3.221], [7.061, 9.799, 9.513], [5.988, 2.242, 11.715], [10.671, 9.411, 7.734], [13.56, 3.269, 2.04], [6.859, 5.024, 7.567], [7.451, 10.293, 11.941], [0.638, 5.978, 11.428], [7.46, 0.369, 3.54], [11.234, 5.789, 11.785], [5.106, 6.202, 13.825], [12.655, 10.047, 2.17], [11.268, 9.419, 11.103], [9.067, 3.709, 12.673], [4.552, 8.615, 13.825], [0.951, 12.39, 3.78]], "Se": [[12.701, 3.637, 8.184], [11.323, 10.938, 5.975], [8.855, 2.175, 2.795], [6.987, 3.023, 13.728], [4.989, 9.092, 1.692], [2.048, 10.239, 6.377], [13.856, 13.601, 5.175], [4.229, 7.325, 7.982], [12.995, 7.038, 10.743], [12.681, 4.517, 0.085], [4.658, 2.735, 8.293], [10.602, 13.095, 3.671], [8.14, 1.145, 6.852], [7.615, 8.055, 12.743], [4.746, 10.555, 9.679], [8.189, 11.858, 8.821], [2.715, 7.255, 4.381], [0.118, 4.939, 3.397], [12.264, 10.491, 9.16], [11.7, 2.03, 5.138], [1.569, 8.937, 9.61], [1.648, 4.967, 8.712], [13.065, 13.325, 11.319], [3.619, 5.421, 1.09], [14.323, 3.71, 11.67], [4.425, 4.435, 4.246], [11.209, 13.113, 14.314], [2.139, 12.642, 11.785], [8.968, 2.417, 10.645], [3.29, 11.93, 0.439], [11.734, 7.299, 7.24], [1.578, 2.089, 6.281], [0.877, 6.536, 13.785], [12.754, 10.246, 12.805], [2.549, 14.126, 3.349], [11.067, 0.179, 8.329]], "Te": [[9.808, 6.429, 9.629], [5.649, 0.337, 1.576], [1.916, 8.833, 13.396], [10.766, 1.96, 13.696], [7.992, 12.061, 6.286], [13.844, 12.378, 1.638], [10.165, 7.394, 13.716], [0.354, 0.485, 14.305], [3.921, 5.328, 11.591], [7.339, 5.656, 1.94], [8.053, 6.963, 6.087], [7.111, 5.849, 10.109], [7.838, 11.547, 1.538], [8.302, 4.291, 4.234], [5.477, 13.267, 5.968], [3.502, 2.765, 12.5], [0.665, 13.218, 8.461], [9.028, 3.534, 7.287], [5.571, 13.852, 9.387], [6.021, 8.526, 5.177], [0.345, 8.591, 2.682], [10.922, 6.332, 2.732], [9.044, 9.258, 2.548], [5.975, 14.079, 12.134], [13.565, 7.902, 5.429], [1.486, 2.68, 1.078]]}}, "structure_relaxed_by_dft": {"cubic_cell_side_angstrom": 14.537, "positions_angstrom": {"As": [[2.693, 9.688, 3.988], [9.596, 11.218, 12.164], [9.592, 13.458, 1.949], [2.93, 14.148, 13.824], [12.822, 1.192, 7.424], [12.455, 6.828, 0.855], [0.246, 3.067, 9.386], [12.697, 5.639, 4.672], [9.861, 0.255, 11.934], [2.474, 0.092, 7.138], [11.886, 9.814, 4.521], [3.963, 8.362, 10.057], [4.841, 3.756, 1.767], [4.455, 12.933, 2.587], [12.386, 14.515, 3.691], [6.32, 1.483, 5.455], [2.753, 3.979, 6.891], [11.997, 0.653, 10.751], [2.111, 8.136, 7.268], [3.354, 1.118, 9.209], [10.623, 10.678, 14.345], [0.769, 14.399, 10.932], [4.841, 6.806, 2.827], [7.073, 9.988, 9.778], [6.005, 2.222, 11.524], [11.186, 9.762, 7.809], [13.616, 3.302, 2.021], [7.122, 5.295, 7.268], [7.328, 10.25, 12.252], [0.513, 5.998, 11.456], [7.75, 0.32, 3.79], [11.18, 5.783, 11.867], [5.115, 6.435, 13.725], [13.004, 10.243, 2.338], [11.198, 9.479, 11.379], [9.154, 3.605, 12.684], [4.387, 8.783, 13.71], [1.198, 12.641, 3.682]], "Se": [[12.606, 3.411, 8.371], [12.524, 11.197, 6.398], [9.099, 2.148, 2.968], [6.905, 3.182, 13.528], [4.716, 9.087, 1.546], [2.119, 10.345, 6.238], [14.191, 13.812, 5.131], [4.39, 7.549, 7.799], [12.937, 7.124, 10.916], [12.554, 4.508, 0.154], [4.534, 2.906, 8.092], [10.752, 12.634, 3.897], [7.919, 1.465, 7.284], [7.492, 7.896, 12.683], [4.73, 10.642, 9.822], [8.109, 12.119, 9.186], [3.017, 7.343, 4.439], [0.058, 5.078, 3.29], [12.354, 10.728, 9.647], [11.591, 1.607, 5.376], [1.665, 8.889, 9.552], [1.415, 5.028, 8.635], [13.265, 13.315, 11.641], [3.46, 5.677, 1.0], [14.363, 3.717, 11.701], [4.332, 4.27, 3.986], [11.159, 13.069, 0.147], [2.278, 12.805, 11.945], [9.061, 2.236, 10.71], [3.441, 12.133, 0.522], [12.237, 7.563, 7.473], [1.36, 2.115, 6.272], [0.708, 6.612, 13.796], [12.668, 10.162, 13.179], [2.71, 14.465, 3.252], [11.115, 14.463, 8.634]], "Te": [[9.83, 6.65, 9.755], [6.026, 0.349, 1.758], [1.775, 8.873, 13.268], [10.623, 1.775, 13.947], [7.951, 12.122, 6.629], [14.04, 12.588, 1.648], [10.144, 7.274, 13.905], [0.401, 0.576, 14.276], [3.843, 5.421, 11.609], [7.183, 5.166, 1.535], [8.545, 7.378, 6.41], [7.159, 5.884, 9.844], [7.711, 11.571, 1.63], [8.04, 4.199, 4.03], [5.58, 13.459, 6.04], [3.571, 2.818, 12.47], [0.808, 13.173, 8.579], [9.184, 3.639, 7.016], [5.437, 13.998, 9.351], [6.922, 8.59, 4.466], [0.551, 8.697, 2.581], [10.883, 6.346, 2.926], [8.796, 9.158, 2.445], [5.95, 14.202, 12.104], [13.748, 8.022, 5.355], [1.424, 2.85, 0.914]]}}, "run_times": ["melt and quench on a learned NEP in LAMMPS, and an anneal on PET-MAD-S 1.6, 6 runs (100 atoms): 705 to 1,149 s each on 4 vCPUs (AMD EPYC, Intel Xeon).", "r²SCAN+rVV10 relaxation in VASP, 6 runs (100 atoms): 589 to 3,080 s each on 16 vCPUs (AMD EPYC, Intel Xeon).", "r²SCAN response to a field in VASP, with no result: 133 s on 16 vCPUs (AMD EPYC).", "r²SCAN+rVV10 elastic constants in VASP, 5 runs (100 atoms): 977 to 1,812 s each on 16 vCPUs (AMD EPYC).", "HSE06 levels in VASP, 4 runs (100 atoms): 174 to 383 s each on 16 vCPUs (AMD EPYC, Intel Xeon).", "r²SCAN optical spectrum in VASP, 4 runs (100 atoms): 600 to 916 s each on 16 vCPUs (AMD EPYC, Intel Xeon).", "r²SCAN response to a field in VASP, 3 runs (100 atoms): 2,297 to 2,952 s each on 16 vCPUs (AMD EPYC).", "r²SCAN+rVV10 force constants in VASP, 2 runs (100 atoms): 462 to 468 s each on 16 vCPUs (Intel Xeon).", "r²SCAN+rVV10 elastic constants in VASP, with no result: 1,485 s on 16 vCPUs (AMD EPYC)."]}